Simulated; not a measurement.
{"formula": "Cs2PbNpS4", "space_group": "P2/m", "property": "magnetic ground state among collinear orders", "method": {"name": "r²SCAN+rVV10", "program": "dft", "known_error": "On compounds of Ce, Yb and the actinides in our tests, it told rightly whether a magnet has a net moment or is an antiferromagnet in 29 of 41, and gave moments to 30 of 43 that have no magnetic order."}, "notes": ["The moments are spins alone, and a site's is that within a sphere whose radius is about 0.4 of its atom's shortest bond.", "A label such as S1 counts that element's sites, in the structure's order.", "The values with spin–orbit coupling rest on a further run, with no atom moved and the spins started along c. All the others leave it out. A small change in an actinide's spin doesn't show that the coupling matters little.", "A partly filled 5f shell has several states in r²SCAN, and a calculation can end in one that is up to 0.1 eV per atom above the lowest, with another gap and another ranking of the magnetic orders.", "The moments on neptunium are the spins alone, without the orbital moment, which opposes the spin and is usually as large or larger. The real moments on neptunium, and their order, may be quite different, or they may vanish.", "r²SCAN puts the filled 5f levels of neptunium too high and the empty ones too low, so the real gap may be much wider than r²SCAN's."], "caution": "Some of these results are doubtful; see the notes after them.", "structure": {"cell": {"a": 7.36, "b": 4.182, "c": 8.291, "beta": 106.47}, "sites": [["Cs", "1a", 0, 0, 0], ["Cs", "1e", 0.5, 0.5, 0], ["Pb", "1f", 0, 0.5, 0.5], ["Np", "1g", 0.5, 0, 0.5], ["S", "2m", 0.2594, 0, 0.6876], ["S", "2n", 0.2923, 0.5, 0.3165]], "relaxed_in": "r²SCAN+rVV10", "starting_structure": "a calculated one from the Alexandria database"}, "values": {"magnetic_order": "antiferromagnetic", "kind_of_order_is_decided_in_this_method": true, "net_moment_μB_per_formula_unit": 0.0, "site_moments_μB": {"Np": [2.96, -2.96], "S1": [0.05, -0.05], "S2": [0.05, -0.05]}, "with_spin_orbit": {"sizes_of_spin_moments_μB": {"Np": 2.8}}, "without_it_on_the_same_k_points": {"sizes_of_spin_moments_μB": {"Np": 2.96}}, "list_of_orders": [{"order": "the ground state's order (spins opposed in none of the Np–Np pairs at 4.18 Å, all at 7.36 Å and none at 8.29 Å)", "energy_meV_per_magnetic_atom": -0.8}, {"order": "spins opposed in none of the Np–Np pairs at 4.18 Å, all at 7.36 Å and all at 8.29 Å", "energy_meV_per_magnetic_atom": -0.5}, {"order": "parallel spins", "energy_meV_per_magnetic_atom": 0}, {"order": "spins opposed in none of the Np–Np pairs at 4.18 Å, none at 7.36 Å and all at 8.29 Å", "energy_meV_per_magnetic_atom": 0.4}, {"order": "spins opposed in all of the Np–Np pairs at 4.18 Å, all at 7.36 Å and all at 8.29 Å", "energy_meV_per_magnetic_atom": 7.6}]}, "ground_state": {"method": "r²SCAN+rVV10", "program": "dft", "energy_above_hull_meV_per_atom": 0}, "notes_on_the_results": {"notes": ["By their coarse meshes of k-points, the list's energies can be several meV off.", "Spins are parallel out to 4.18 Å, and opposed in all of the Np–Np pairs at 7.36 Å and in none at 8.29 Å. The spins form alternating (100) layers, 7.1 Å apart.", "This is the lowest state found from ten collinear starts. The list's distances and energies, per Np, are from rougher runs with fewer k-points, on the structure relaxed from parallel spins. With the full k-points, and relaxed only where that promised a gain, this state lies 0.8 meV per Np below parallel spins. Relaxing this order promised next to no gain, so its structure is the one to which the parallel start relaxed. The list leaves out further states, from +3.1 up."]}}